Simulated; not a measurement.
{"step": "Mo(C2H5)I3* + H* → MoI3* + C2H6*", "face": "Mo(110)", "about": "Part of a network of reactions for the thermal atomic layer deposition of Mo on itself. The slab was cut from the crystal at rev-vdW-DF2's lattice (a = 3.149 Å), and is 6.7 Å thick, with its lowest 50% of atoms held. In rev-vdW-DF2's tests of this slab with Cl, CO and an adatom, a finer k-mesh than the energies' moved an energy of adsorption by up to 0.03 eV (1.5%), a wider cell (where the site was the same) by 0.02 eV (0.8%), and more held layers by 0.02 eV (0.9%), where the percentages are of those energies' mean size. ", "method": "Plane-wave PAW DFT in our DFT code. rev-vdW-DF2 made the structures and vibrations, from starts that learned potentials proposed, and r²SCAN+rVV10, optB88-vdW and RPBE are single points on those structures. optB88-vdW is close kin to rev-vdW-DF2, so their agreement shows little, and RPBE has no dispersion, so it binds large fragments too weakly. A star marks what is adsorbed. Each fragment is alone in its cell on a clean face, where a film that grows is crowded and rough. Energies are electronic, with no zero-point energy unless they say so. The slab is Mo64, with its lowest 32 atoms held, in a cell of 1.12 nm² by 27.5 Å, with a dipole correction. Its k-mesh is 2×2 shifted for structures and 3×3 for energies, which are extrapolated from a Gaussian smearing of 0.2 eV. Each energy had a search for lower electronic states. rev-vdW-DF2's also tested for a magnet, and the other methods have spin only where it found one. Wavenumbers are with the slab held still, so by the reduced mass the stretch of a bond to one of its atoms is too low, by up to about half where that atom is much the lighter. Reactants and products are each at their lowest found, and apart, from runs that aren't among those timed here. Atoms count as bonded within 1.22 times the sum of their covalent radii plus 0.1 Å, and hollows of different stacking aren't told apart.", "search": "The learned potential PET-MAD began 36 scans and 80 guesses with the bonds half made, and refined the lowest, which it also tried at 24 other places. Another learned potential climbed from 32 copies of the lowest tops. DFT tried 1 of the lowest paths, and a lower one may exist. Moves between sites and conformers are taken to be faster than the step. One calculator jumped between all these structures, which is the likely cause of any warning on its trajectory's energy.", "known_errors": ["Against 15 barriers of small molecules on Ru, Rh, Ir and NiAl, derived from measurements (three are those of functionals that match molecular beams, one of them RPBE), the mean absolute error was 0.41 eV (46% of the mean size) in rev-vdW-DF2, 0.50 (55%) in r²SCAN+rVV10, 0.35 (39%) in optB88-vdW and 0.16 (18%) in RPBE. On average rev-vdW-DF2 put the 7 from the gas 0.56 eV (77%) too low, the 5 splittings on the surface 0.29 eV (31%) too low and the 3 recombinations 0.28 eV (22%) too high. In rev-vdW-DF2, 29 differences between them of over 0.2 eV (0.87 on average) were 58% off, and 86% had the right sign. So rev-vdW-DF2 missed our pass mark (0.2 eV and 25%, with differences under 50% off and 85% right in sign). RPBE met it. Trends between faces are barely tested. No measured case had a halogen, a precursor or a large ligand, or was on Mo or a silicide.", "In all 26 whole reactions that were checked against tabulated enthalpies (of metal halides, carbonyls and RuO₄), all four methods put the way from the gaseous precursor to the film too far uphill, by a mean 1.6 to 1.9 eV a molecule (47% to 57% of the mean size). Their spread doesn't show this error, and how it's shared among the steps is unknown.", "A random 162 steps were searched again on PET-MAD alone, about three times as hard and from another seed. In rev-vdW-DF2 its top was over 0.1 eV lower (about 14% of a typical barrier) in 24, and that much higher in 11. Only 10 of the lower ones were converged saddles that lead to the products, and those were at most 0.5 eV lower.", "As a test of the program alone, VASP made r²SCAN+rVV10 single points on the same structures for 1099 steps of smaller fragments without spin. Its barriers differed from our DFT code's by a mean 0.004 eV (0.6% of their mean size), and by at most 0.03."], "outcome": "The top is a saddle that was converged on DFT's forces, with a negative curvature along its mode. DFT relaxations from its two sides gave the structures before and after it. Those could stop at 0.05 eV/Å, so either may be a shelf and no true minimum.", "top_above_the_reactants_eV": {"rev-vdW-DF2": 0.86, "r²SCAN+rVV10": 0.94, "optB88-vdW": 0.89, "RPBE": 0.77, "range": "0.17 eV, 20% of their mean size (0.08 eV without RPBE)"}, "reaction_energy_eV": {"rev-vdW-DF2": 0.3, "r²SCAN+rVV10": 0.41, "optB88-vdW": 0.23, "RPBE": -0.06, "range": "0.47 eV, 188% of their mean size (0.18 eV without RPBE)", "signs": "differ, but only by RPBE's"}, "rates": {"about": "By transition-state theory, at kT/h over the highest in free energy of the top and the two sides, with no tunnelling, diffusion or count of equivalent paths. Where two fragments meet, a constant is per site, and is to be multiplied by both coverages. The adsorbate's atoms vibrate harmonically on a rigid slab, with imaginary modes and those under 50 cm⁻¹ raised to that, which understates the entropy of what is loosely bound.", "°C": [200, 300, 400], "forward": {"rev-vdW-DF2_zero_point_change_to_the_top_eV": 0.0, "rev-vdW-DF2_prefactor_over_the_top_at_300_°C_per_s": "7.4e+12", "log10_rate_constant_per_s": {"rev-vdW-DF2": [3.6, 5.3, 6.5], "r²SCAN+rVV10": [2.9, 4.7, 5.9], "optB88-vdW": [3.4, 5.1, 6.3], "RPBE": [4.7, 6.1, 7.2], "range": [1.8, 1.4, 1.3], "range_without_RPBE": [0.7, 0.6, 0.6]}}, "backward": {"rev-vdW-DF2_zero_point_change_to_the_top_eV": -0.11, "rev-vdW-DF2_prefactor_over_the_top_at_300_°C_per_s": "4.2e+10", "log10_rate_constant_per_s": {"rev-vdW-DF2": [5.8, 6.6, 7.2], "r²SCAN+rVV10": [6.2, 7.0, 7.5], "optB88-vdW": [4.7, 5.7, 6.4], "RPBE": [3.0, 4.3, 5.2], "range": [3.2, 2.7, 2.3], "range_without_RPBE": [1.5, 1.3, 1.1]}}}, "in_rev-vdW-DF2": {"apart": {"Mo(C2H5)I3*": "Mo to 4 Mo; I to 3 Mo (×3)", "H*": "H to 3 Mo", "MoI3*": "Mo to 4 Mo; I to 3 Mo (×3)", "C2H6*": "no bond to the slab"}, "along_the_path": {"before": {"eV_against_the_top_on_the_structures_mesh": -0.3, "parting_Mo1–C2_Å": 2.2, "forming_C2–H12_Å": 2.25, "bonded": "Mo to 4 Mo; I to 3 Mo (×3); H to 2 Mo"}, "top": {"eV_against_the_top_on_the_structures_mesh": 0.0, "parting_Mo1–C2_Å": 2.31, "forming_C2–H12_Å": 1.44, "bonded": "Mo to 3 Mo; I to 3 Mo (×3); H to 1 Mo"}, "after": {"eV_against_the_top_on_the_structures_mesh": -0.83, "parting_Mo1–C2_Å": 3.18, "forming_C2–H12_Å": 1.11, "bonded": "Mo to 4 Mo; I to 3 Mo (×3)"}}, "at_the_top": {"bonds_to_the_slab_Å": {"Mo1–Mo(s)": [2.69, 2.7, 2.7], "I9–Mo(s)": [2.81, 2.93, 3.17], "I10–Mo(s)": [2.9, 2.95, 2.97], "I11–Mo(s)": [2.83, 2.93, 3.12], "H12–Mo(s)": [2.13]}, "own_bonds_Å": {"Mo1–C2": 2.31, "Mo1–C5": 2.55, "C2–C5": 1.52, "Mo1–H7": 2.06, "C5–H7": 1.15, "Mo1–I9": 3.0, "Mo1–I10": 2.87, "Mo1–I11": 2.93, "Mo1–H12": 1.82}, "bader_charge_e": -0.96, "bader_charges_e": {"Mo1": 0.48, "C2": -0.17, "C5": -0.03, "I9": -0.41, "I10": -0.41, "I11": -0.4}, "work_function_eV": {"clean": 4.84, "with_it": 3.59}, "d_band_centre_of_the_bonded_atoms_when_clean_eV": -0.21, "largest_move_of_a_slab_atom_Å": 0.09, "wavenumbers_cm-1": "708i 47 52 53 63 82 89 100 103 106 111 121 148 153 165 190 258 300 401 519 809 978 990 1026 1146 1178 1344 1397 1424 1503 1617 2475 2965 2972 3022 3039", "structure_Å": "Mo1 0.00 0.00 2.15; C2 1.78 0.52 3.52; H3 2.64 -0.17 3.57; H4 2.14 1.55 3.55; C5 0.73 0.22 4.58; H6 0.99 -0.64 5.21; H7 -0.31 -0.07 4.18; H8 0.51 1.10 5.21; I9 -2.97 -0.29 2.44; I10 0.88 -2.71 2.47; I11 -0.78 2.81 2.44; H12 1.75 0.50 2.09; Mo(s) -1.36 0.93 0.01; Mo(s) -0.50 -1.64 0.07; Mo(s) 1.39 0.93 0.03; Mo(s) -4.15 0.94 0.07; Mo(s) -3.18 -1.71 0.02; Mo(s) 0.46 -4.23 0.04; Mo(s) 2.27 -1.66 0.09; Mo(s) -2.32 3.54 0.06; Mo(s) 0.50 3.49 0.01"}}, "notes": ["Past the top further bonds part, to give MoI2* + C2H6* + I*, so the path doesn't end at the equation's products, and any backward rate follows only from detailed balance."], "doubts": ["Some of these results are doubtful; see the notes after them."], "notes_on_the_results": {"doubts": ["MoI3* is 0.79 eV higher in rev-vdW-DF2 in the lowest pose found with no bond past the usual limit."]}, "run_times": ["a search for a fragment's poses with the learned potential PET-MAD (75 atoms): 570 s on 16 vCPUs (Intel Xeon).", "a search for a step's saddles with the learned potential PET-MAD (76 atoms): 5,518 s on 16 vCPUs (Intel Xeon).", "rev-vdW-DF2 search for a saddle and its ends in our DFT code, with the learned potential PET-MAD choosing the steps (76 atoms): 968 s on 16 vCPUs (AMD EPYC).", "rev-vdW-DF2 relaxation of a slab in our DFT code (64 atoms): 29 s on 16 vCPUs (AMD EPYC).", "rev-vdW-DF2 single point on a slab in our DFT code, with a search for lower electronic states, 3 runs (64 to 76 atoms): 26 to 481 s each on 16 vCPUs (AMD EPYC, Intel Xeon).", "r²SCAN+rVV10 single point on a slab in our DFT code, with a search for lower electronic states, 2 runs (64 to 76 atoms): 130 to 165 s each on 16 vCPUs (AMD EPYC, Intel Xeon).", "optB88-vdW single point on a slab in our DFT code, with a search for lower electronic states, 2 runs (64 to 76 atoms): 62 to 114 s each on 16 vCPUs (AMD EPYC, Intel Xeon).", "RPBE single point on a slab in our DFT code, with a search for lower electronic states, 2 runs (64 to 76 atoms): 35 to 75 s each on 16 vCPUs (AMD EPYC).", "searches for saddles and their ends with a learned potential, and not DFT (76 atoms): 31 s on one shared H100.", "rev-vdW-DF2 force constants of an adsorbate by finite differences in our DFT code, 2 runs (76 atoms): 761 to 2,390 s each on 16 vCPUs (Intel Xeon)."]}